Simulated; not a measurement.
{"material": "amorphous SiO₂/largely crystalline HfO₂ with an oxide layer of 50% La and 50% Zr", "family": "dipole layers between amorphous silica and largely crystalline hafnia", "design": {"dopant": "Zr", "codopant": "La", "share": 50}, "added_cations_1e14_per_cm2": {"La": 3.63, "Zr": 3.63}, "method": "Learned potentials made this structure. NEP89 quenched the two films, and PET-MAD relaxed them, and then, with every mass set to 25 u, melted the middle of the stack at 5000 K, held it at 3200 K for 4.5 ps, cooled it to 1400 K in 9 ps and then to 100 K, and relaxed it. r²SCAN at 500 eV (PAW, Γ point, dipole correction) then relaxed it for up to 12 steps, towards 0.12 eV/Å. Atoms tagged 0 stayed where the potentials put them, and those tagged 2 moved as one body. The undoped stacks' and crystalline oxides' values were calculated beforehand in the DFT code, with the same PAW files. A threshold shift is the vacuum step of a blank, which is the same stack with a layer of HfO₂, less this stack's.", "check_against_measurements": "This method missed its check: for six elements, differences between mean shifts were 0.32 V off, where 0.25 was allowed and predicting no change gives 0.44. That supports a large change's direction, and not its size. The other quantities are unchecked. No measured shift was compared for Zr.", "limits": "There is no silicon channel, gate metal or fixed charge, and the layer was put at the interface by hand. The potentials have no explicit long-range electrostatics. PET-MAD's energies favour large dipoles more than r²SCAN's do, so it probably exaggerates differences between layers. The slab's free faces can set its gap. The melt's height is fixed by an assumed volume for each oxide, which the added thickness mostly repeats.", "note": "This is one small glass. Its step scatters from glass to glass by 0.6 to 1.2 V, depending on the layer, so only the mean of many is a prediction. A state's shares are as the DFT code divides it among the atoms, and another division would give other shares.", "zero_of_the_shifts": "The blank only adds HfO₂ to HfO₂, which should shift nothing, yet its vacuum step lies 0.26 ± 0.05 V from that of the stack with no layer, for an unknown cause. So the zero of these shifts is unsure by about that much, and those from the blank were mostly more negative than the measured ones.", "threshold_shift_of_all_cells_V": {"mean": -0.437, "standard_error": 0.067, "cells": 128, "mean_from_the_stack_with_no_layer": -0.173}, "r2SCAN": {"vacuum_step_hafnia_less_silica_eV": -1.943, "slab_gap_eV": 3.412, "highest_filled_state_shares": {"Si": 0.03, "O": 0.94, "Hf": 0.0, "La": 0.02, "Zr": 0.01}, "lowest_empty_state_shares": {"Si": 0.0, "O": 0.45, "Hf": 0.55, "La": 0.0, "Zr": 0.0}, "threshold_shift_V": 0.783, "largest_force_left_eV_per_angstrom": 0.435, "dopants": {"La": {"effective_coordination_number": 5.92, "oxygen_bond_angstrom": 2.455, "share_of_its_oxygens_on_Si": 0.42, "share_of_its_oxygens_on_Hf": 0.46}, "Zr": {"effective_coordination_number": 4.93, "oxygen_bond_angstrom": 2.059, "share_of_its_oxygens_on_Si": 0.35, "share_of_its_oxygens_on_Hf": 0.41}}, "Si_O_Si_bridges": 43, "oxygens_on_one_Si": 10, "O_O_bonds": 0}, "structure_from_the_learned_potentials": {"cell_angstrom": [10.5, 10.5, 30.0], "elements": "Si Si O O Si O Si O Si Si O O O O O O Si O O Si O O Si O O O O O Si O O O O Si O O Si Si O O Si O Si Si O O Si Si O O O O O O Si O O O O O O O Si O O Si O Si Si O O Si O O O O O O Hf O Hf O O O Hf O O O O O O O Hf O O Hf O O O Hf O Hf Hf Hf Hf O Hf O Hf Hf O Hf O O O O O Hf O O Hf Hf O O Hf Hf O O O O O O O O O Hf Hf O O O Hf O Hf Hf La O Zr O O O O O O Zr O O O La O Zr La La O O Zr O", "tags": "0101000011100001110111100100111111100110000111000101011000111001111011102221111221112111112212221111212212212112212121122121211112111222112111121111111111111111111111", "positions_angstrom": [[4.026, 0.804, 6.339], [8.829, 4.705, 10.593], [7.85, 9.579, 5.493], [5.192, 6.929, 12.789], [6.425, 9.243, 6.251], [7.815, 1.216, 8.707], [9.622, 6.257, 6.168], [5.628, 2.714, 8.986], [4.934, 7.723, 11.387], [2.966, 2.383, 10.954], [1.895, 5.5, 11.882], [0.784, 2.546, 5.648], [5.471, 4.987, 5.699], [0.204, 5.222, 5.468], [9.85, 6.064, 7.787], [6.066, 7.593, 10.213], [7.019, 2.2, 9.765], [1.859, 9.796, 9.594], [6.724, 6.075, 7.76], [6.646, 6.289, 9.394], [10.304, 4.555, 9.94], [3.629, 3.733, 10.386], [2.414, 4.437, 12.95], [9.876, 7.841, 5.821], [8.093, 5.905, 5.659], [4.722, 9.265, 11.841], [2.8, 4.302, 5.587], [1.184, 4.244, 7.661], [5.264, 5.637, 13.776], [3.861, 0.411, 13.925], [1.645, 6.206, 9.275], [2.083, 1.839, 9.703], [6.744, 1.64, 11.232], [4.741, 4.015, 9.256], [5.623, 5.161, 9.925], [3.598, 0.368, 7.872], [8.024, 10.09, 8.616], [2.089, 6.638, 10.763], [6.748, 5.009, 13.622], [4.524, 2.376, 6.183], [1.084, 0.961, 5.951], [5.212, 10.276, 5.867], [9.383, 9.387, 6.063], [8.833, 9.154, 11.537], [8.961, 4.8, 12.196], [4.005, 1.239, 11.398], [1.238, 4.073, 6.049], [2.177, 0.593, 8.661], [4.113, 4.438, 7.84], [8.848, 4.768, 18.124], [6.049, 7.687, 5.852], [3.609, 7.127, 10.695], [2.629, 0.649, 5.47], [8.113, 9.448, 10.101], [7.644, 9.378, 14.348], [6.734, 9.429, 7.853], [9.28, 9.691, 7.668], [1.032, 0.646, 7.539], [7.998, 3.469, 9.991], [2.241, 2.898, 12.347], [10.246, 9.94, 11.323], [10.432, 10.447, 5.37], [4.257, 4.004, 6.282], [6.503, 0.003, 14.503], [8.119, 6.022, 9.96], [1.243, 9.446, 11.058], [10.09, 7.666, 14.45], [0.467, 5.274, 8.681], [3.77, 10.458, 12.395], [8.831, 7.598, 11.964], [1.166, 7.854, 11.233], [6.55, 6.152, 6.166], [5.486, 9.844, 23.818], [7.952, 8.424, 22.476], [2.936, 9.967, 23.932], [2.691, 3.632, 16.547], [6.235, 4.478, 17.763], [0.178, 1.237, 21.899], [2.566, 3.204, 18.631], [10.459, 9.995, 23.975], [9.788, 1.421, 23.622], [1.046, 4.73, 18.244], [0.197, 8.261, 21.913], [6.658, 1.128, 18.377], [9.555, 4.758, 23.489], [7.361, 7.773, 14.566], [6.674, 9.999, 20.24], [9.242, 6.579, 20.13], [3.99, 4.663, 13.336], [0.2, 4.877, 21.85], [3.048, 6.625, 23.859], [7.976, 4.572, 22.305], [5.232, 1.582, 19.838], [0.551, 3.084, 23.768], [8.421, 6.45, 23.95], [6.708, 10.029, 22.249], [1.269, 6.643, 16.454], [1.231, 3.077, 20.257], [5.389, 5.124, 21.797], [2.213, 6.594, 18.221], [5.516, 1.368, 22.013], [5.327, 8.446, 19.573], [4.191, 8.307, 23.37], [1.881, 3.08, 22.243], [2.551, 9.976, 18.452], [2.704, 8.334, 21.956], [1.592, 10.03, 22.325], [6.567, 3.178, 19.955], [4.243, 1.121, 23.622], [7.966, 10.004, 18.551], [1.333, 10.023, 20.252], [9.613, 8.1, 23.527], [0.361, 6.51, 23.831], [7.71, 2.399, 16.322], [2.781, 4.872, 22.015], [1.354, 6.648, 20.063], [5.768, 1.811, 24.63], [5.307, 4.736, 19.742], [9.249, 1.07, 18.065], [8.638, 3.03, 24.331], [6.917, 6.399, 22.432], [10.143, 4.781, 19.77], [8.027, 0.94, 22.901], [9.058, 1.833, 13.91], [4.31, 5.008, 23.524], [4.66, 4.023, 16.442], [9.122, 8.31, 17.908], [3.697, 5.147, 18.502], [5.07, 2.618, 15.21], [3.467, 3.085, 23.693], [9.299, 9.967, 20.067], [4.188, 10.34, 19.575], [6.15, 6.588, 19.705], [5.539, 6.837, 23.806], [2.721, 1.216, 22.101], [1.674, 6.534, 22.261], [7.842, 2.974, 18.246], [5.405, 8.298, 21.69], [5.999, 4.363, 24.31], [3.918, 3.135, 20.281], [0.026, 1.276, 19.749], [1.13, 8.514, 18.124], [10.323, 8.208, 19.761], [6.828, 2.878, 23.391], [7.5, 6.456, 17.039], [1.618, 1.36, 18.431], [0.459, 4.731, 15.966], [6.415, 8.786, 17.894], [8.598, 9.751, 15.701], [5.053, 5.766, 15.429], [9.15, 5.443, 15.444], [0.228, 2.744, 16.14], [0.593, 10.425, 15.693], [8.648, 6.364, 13.526], [2.184, 10.084, 12.206], [1.47, 4.442, 14.257], [4.402, 2.363, 18.005], [5.391, 0.568, 16.321], [3.628, 8.023, 18.58], [10.457, 8.57, 16.075], [7.005, 2.397, 13.32], [2.204, 1.543, 15.068], [3.208, 10.481, 16.682], [8.181, 9.818, 12.873], [9.346, 1.342, 15.718], [9.249, 2.912, 19.851]]}, "structure_after_r2SCAN": {"cell_angstrom": [10.5, 10.5, 30.0], "elements": "Si Si O O Si O Si O Si Si O O O O O O Si O O Si O O Si O O O O O Si O O O O Si O O Si Si O O Si O Si Si O O Si Si O O O O O O Si O O O O O O O Si O O Si O Si Si O O Si O O O O O O Hf O Hf O O O Hf O O O O O O O Hf O O Hf O O O Hf O Hf Hf Hf Hf O Hf O Hf Hf O Hf O O O O O Hf O O Hf Hf O O Hf Hf O O O O O O O O O Hf Hf O O O Hf O Hf Hf La O Zr O O O O O O Zr O O O La O Zr La La O O Zr O", "tags": "0101000011100001110111100100111111100110000111000101011000111001111011102221111221112111112212221111212212212112212121122121211112111222112111121111111111111111111111", "positions_angstrom": [[4.026, 0.804, 6.339], [8.874, 4.535, 10.523], [7.85, 9.579, 5.493], [5.125, 7.06, 12.687], [6.425, 9.243, 6.251], [7.815, 1.216, 8.707], [9.622, 6.257, 6.168], [5.628, 2.714, 8.986], [4.955, 7.761, 11.225], [2.918, 2.425, 10.78], [1.902, 5.488, 11.733], [0.784, 2.546, 5.648], [5.471, 4.987, 5.699], [0.204, 5.222, 5.468], [9.85, 6.064, 7.787], [6.176, 7.574, 10.156], [6.932, 2.069, 9.788], [1.916, 9.827, 9.644], [6.724, 6.075, 7.76], [6.691, 6.23, 9.381], [10.304, 4.37, 9.819], [3.582, 3.799, 10.304], [2.433, 4.434, 12.804], [9.876, 7.841, 5.821], [8.093, 5.905, 5.659], [4.712, 9.319, 11.551], [2.8, 4.302, 5.587], [1.184, 4.244, 7.661], [5.316, 5.689, 13.522], [4.126, 0.701, 13.594], [1.511, 6.324, 9.282], [1.961, 1.911, 9.591], [6.623, 1.446, 11.21], [4.755, 4.03, 9.238], [5.657, 5.132, 9.945], [3.598, 0.368, 7.872], [8.024, 10.09, 8.616], [2.144, 6.7, 10.712], [6.766, 5.113, 13.127], [4.524, 2.376, 6.183], [1.084, 0.961, 5.951], [5.212, 10.276, 5.867], [9.383, 9.387, 6.063], [8.921, 9.116, 11.481], [9.12, 4.594, 12.114], [3.973, 1.25, 11.019], [1.238, 4.073, 6.049], [2.177, 0.593, 8.661], [4.113, 4.438, 7.84], [9.086, 4.505, 17.596], [6.049, 7.687, 5.852], [3.679, 7.094, 10.487], [2.629, 0.649, 5.47], [8.163, 9.493, 10.101], [7.559, 9.067, 14.232], [6.734, 9.429, 7.853], [9.28, 9.691, 7.668], [1.032, 0.646, 7.539], [7.928, 3.287, 10.261], [2.273, 2.873, 12.225], [10.321, 9.946, 11.374], [10.432, 10.447, 5.37], [4.257, 4.004, 6.282], [6.109, -0.834, 14.254], [8.148, 5.838, 9.916], [1.335, 9.514, 11.126], [10.226, 7.521, 14.092], [0.467, 5.274, 8.681], [3.916, 10.584, 12.144], [8.988, 7.528, 11.687], [1.393, 7.936, 11.385], [6.55, 6.152, 6.166], [5.589, 9.651, 23.315], [8.055, 8.232, 21.973], [3.039, 9.775, 23.428], [2.903, 3.246, 16.066], [6.398, 4.26, 17.344], [0.273, 1.045, 21.403], [2.696, 2.97, 18.145], [10.562, 9.803, 23.471], [9.891, 1.228, 23.118], [1.224, 4.516, 17.806], [0.29, 8.061, 21.416], [6.77, 0.94, 17.849], [9.658, 4.566, 22.986], [7.534, 7.444, 14.461], [6.784, 9.827, 19.726], [9.359, 6.344, 19.654], [4.002, 4.712, 13.198], [0.317, 4.672, 21.37], [3.15, 6.432, 23.356], [8.079, 4.38, 21.802], [5.378, 1.371, 19.341], [0.654, 2.891, 23.265], [8.524, 6.258, 23.446], [6.81, 9.836, 21.745], [1.25, 6.45, 16.094], [1.331, 2.887, 19.772], [5.51, 4.89, 21.319], [2.336, 6.405, 17.767], [5.618, 1.176, 21.51], [5.429, 8.26, 19.095], [4.294, 8.115, 22.867], [1.984, 2.887, 21.739], [2.681, 9.786, 17.959], [2.806, 8.142, 21.452], [1.695, 9.838, 21.822], [6.699, 2.956, 19.513], [4.346, 0.928, 23.119], [8.057, 9.809, 17.992], [1.43, 9.827, 19.77], [9.716, 7.907, 23.023], [0.464, 6.318, 23.327], [7.847, 2.235, 15.839], [2.884, 4.68, 21.512], [1.471, 6.458, 19.584], [5.871, 1.619, 24.127], [5.41, 4.491, 19.278], [9.358, 0.904, 17.606], [8.741, 2.838, 23.827], [7.02, 6.207, 21.929], [10.277, 4.55, 19.307], [8.129, 0.748, 22.398], [9.321, 1.724, 13.484], [4.413, 4.816, 23.021], [4.802, 3.927, 16.023], [9.233, 8.055, 17.471], [3.83, 4.957, 17.994], [5.481, 2.759, 14.724], [3.57, 2.892, 23.19], [9.391, 9.761, 19.535], [4.298, 10.152, 19.087], [6.218, 6.374, 19.276], [5.642, 6.644, 23.303], [2.824, 1.024, 21.598], [1.777, 6.342, 21.758], [7.97, 2.759, 17.78], [5.502, 8.136, 21.202], [6.102, 4.171, 23.807], [4.01, 2.919, 19.828], [0.123, 1.065, 19.257], [1.241, 8.346, 17.659], [10.412, 8.005, 19.281], [6.931, 2.685, 22.888], [7.506, 6.295, 16.672], [1.737, 1.16, 17.978], [0.351, 4.534, 15.744], [6.531, 8.518, 17.452], [8.46, 9.657, 15.552], [5.255, 5.757, 15.179], [9.126, 5.256, 15.068], [0.293, 2.536, 15.816], [0.59, 10.215, 15.292], [8.795, 6.284, 13.247], [2.277, 10.253, 12.237], [1.463, 4.374, 14.075], [4.608, 2.262, 17.586], [5.421, 0.578, 15.734], [3.736, 7.83, 18.107], [10.553, 8.363, 15.748], [7.355, 2.704, 12.954], [2.121, 1.426, 14.558], [3.278, 10.36, 16.215], [8.235, 9.629, 12.869], [9.434, 1.13, 15.279], [9.351, 2.711, 19.403]]}, "run_times": ["melt and quench of 2 cells with the learned potential PET-MAD, 64 runs (166 atoms): 2,901 to 5,282 s each on 4 vCPUs (AMD EPYC, Intel Xeon).", "r²SCAN relaxation, 128 runs (166 atoms): 140 to 1,942 s each on 16 vCPUs (AMD EPYC, Intel Xeon).", "HSE06 single point, 4 runs (166 atoms): 425 to 568 s each on 16 vCPUs (AMD EPYC)."]}